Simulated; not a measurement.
{"material": "amorphous SiO₂/largely crystalline HfO₂ with an oxide layer of 50% Be and 50% Y", "family": "dipole layers between amorphous silica and largely crystalline hafnia", "design": {"dopant": "Be", "codopant": "Y", "share": 50}, "added_cations_1e14_per_cm2": {"Be": 3.63, "Y": 3.63}, "method": "Learned potentials made this structure. NEP89 quenched the two films, and PET-MAD relaxed them, and then, with every mass set to 25 u, melted the middle of the stack at 5000 K, held it at 3200 K for 4.5 ps, cooled it to 1400 K in 9 ps and then to 100 K, and relaxed it. r²SCAN at 500 eV (PAW, Γ point, dipole correction) then relaxed it for up to 12 steps, towards 0.12 eV/Å. Atoms tagged 0 stayed where the potentials put them, and those tagged 2 moved as one body. The undoped stacks' and crystalline oxides' values were calculated beforehand in the DFT code, with the same PAW files. A threshold shift is the vacuum step of a blank, which is the same stack with a layer of HfO₂, less this stack's.", "check_against_measurements": "This method missed its check: for six elements, differences between mean shifts were 0.32 V off, where 0.25 was allowed and predicting no change gives 0.44. That supports a large change's direction, and not its size. The other quantities are unchecked. No measured shift was compared for Be. Measured with Y alone, in other stacks: −0.14 V for 0.1 nm of its oxide, and −0.22 V for 0.7 nm (Zheng et al., IEEE Transactions on Electron Devices, 2022).", "limits": "There is no silicon channel, gate metal or fixed charge, and the layer was put at the interface by hand. The potentials have no explicit long-range electrostatics. PET-MAD's energies favour large dipoles more than r²SCAN's do, so it probably exaggerates differences between layers. The slab's free faces can set its gap. The melt's height is fixed by an assumed volume for each oxide, which the added thickness mostly repeats.", "note": "This is one small glass. Its step scatters from glass to glass by 0.6 to 1.2 V, depending on the layer, so only the mean of many is a prediction. A state's shares are as the DFT code divides it among the atoms, and another division would give other shares.", "zero_of_the_shifts": "The blank only adds HfO₂ to HfO₂, which should shift nothing, yet its vacuum step lies 0.26 ± 0.05 V from that of the stack with no layer, for an unknown cause. So the zero of these shifts is unsure by about that much, and those from the blank were mostly more negative than the measured ones. This layer's mean shift is negative from the blank and positive from the stack with no layer, so the calculation doesn't show which way it moves a threshold.", "threshold_shift_of_all_cells_V": {"mean": -0.148, "standard_error": 0.07, "cells": 128, "mean_from_the_stack_with_no_layer": 0.117}, "r2SCAN": {"vacuum_step_hafnia_less_silica_eV": -0.942, "slab_gap_eV": 4.158, "highest_filled_state_shares": {"O": 0.94, "Si": 0.0, "Hf": 0.04, "Y": 0.0, "Be": 0.01}, "lowest_empty_state_shares": {"O": 0.39, "Si": 0.02, "Hf": 0.05, "Y": 0.49, "Be": 0.05}, "threshold_shift_V": -0.446, "largest_force_left_eV_per_angstrom": 0.793, "dopants": {"Be": {"effective_coordination_number": 3.21, "oxygen_bond_angstrom": 1.56, "share_of_its_oxygens_on_Si": 0.5, "share_of_its_oxygens_on_Hf": 0.58}, "Y": {"effective_coordination_number": 4.38, "oxygen_bond_angstrom": 2.24, "share_of_its_oxygens_on_Si": 0.47, "share_of_its_oxygens_on_Hf": 0.47}}, "Si_O_Si_bridges": 42, "oxygens_on_one_Si": 12, "O_O_bonds": 0}, "structure_from_the_learned_potentials": {"cell_angstrom": [10.5, 10.5, 28.0], "elements": "O O O Si O O Si Si O O O O O O Si O O Si Si O O O Si O O Si Si Si Si O O O Si Si O O O O O O O O O Si O Si O O O O O O Si Si Si O Si O Si O Si O O Si O Si Si O O O O O O O Hf O O O Hf O O O Hf O O O O Hf Hf Hf O Hf Hf Hf O Hf Hf O Hf O Hf Hf O O O Hf Hf O O O O O Hf O O O Hf O O O Hf Hf O Hf O Hf Hf O O O O O O O O O Hf O O O O O O O Y O O Y O O O O Y Be O Be Y Be O O Be O", "tags": "001010111011001110000110000011110101011110001100110011000111111100001100212122211211121222112121112111212212211112122212222121111112221122221212111111111111111111", "positions_angstrom": [[1.993, 1.491, 8.674], [4.124, 2.274, 7.277], [2.43, 8.516, 12.211], [9.264, 4.665, 5.753], [8.669, 8.556, 9.554], [5.684, 2.677, 5.246], [4.865, 9.642, 9.289], [3.514, 4.989, 10.513], [8.28, 0.413, 10.293], [8.797, 4.752, 7.307], [7.209, 8.87, 11.715], [0.684, 5.786, 9.622], [2.145, 7.383, 7.737], [10.11, 0.345, 8.429], [6.562, 5.076, 10.571], [0.732, 9.991, 13.843], [3.5, 3.802, 9.375], [0.971, 0.713, 7.666], [4.201, 2.12, 5.671], [4.209, 0.537, 5.309], [8.827, 8.846, 5.762], [4.151, 1.692, 12.493], [8.766, 10.094, 8.992], [0.707, 1.694, 6.384], [6.186, 9.282, 5.742], [2.077, 8.446, 6.504], [9.853, 7.606, 6.072], [4.667, 9.713, 6.13], [5.177, 0.574, 11.997], [3.267, 6.621, 10.327], [7.522, 4.142, 11.492], [6.646, 4.61, 9.006], [0.854, 7.152, 8.702], [8.889, 3.353, 11.062], [7.365, 2.613, 7.376], [5.037, 4.929, 11.13], [4.688, 10.034, 7.718], [3.45, 9.129, 9.828], [0.416, 6.22, 12.446], [1.091, 8.212, 9.933], [3.059, 9.346, 14.7], [10.065, 7.369, 7.698], [2.804, 2.816, 5.098], [7.881, 3.848, 8.294], [5.174, 0.314, 10.381], [8.154, 0.696, 11.884], [1.689, 9.894, 7.109], [1.978, 3.761, 7.375], [10.284, 4.036, 11.347], [7.195, 6.543, 10.614], [3.549, 8.567, 5.829], [7.71, 10.076, 7.765], [2.561, 8.089, 10.639], [0.776, 5.273, 11.213], [2.926, 2.761, 8.244], [8.186, 3.61, 5.079], [1.425, 3.113, 5.99], [6.008, 8.503, 9.376], [6.91, 5.564, 15.192], [8.731, 10.34, 13.17], [7.281, 8.122, 10.318], [9.042, 2.051, 11.99], [6.668, 1.193, 12.292], [1.828, 8.84, 13.705], [9.304, 6.249, 5.336], [7.235, 2.443, 5.754], [7.643, 9.903, 6.155], [7.726, 0.898, 5.463], [8.781, 3.168, 9.455], [2.275, 4.631, 11.482], [0.268, 4.088, 5.419], [0.856, 7.983, 5.521], [8.317, 4.89, 22.868], [9.457, 8.358, 19.261], [1.773, 3.137, 22.492], [3.375, 1.405, 15.576], [8.315, 1.391, 22.864], [0.302, 10.138, 21.107], [9.688, 8.387, 21.393], [3.983, 10.12, 17.186], [7.295, 6.745, 14.22], [0.3, 3.139, 21.105], [5.365, 8.601, 17.465], [6.969, 8.148, 18.573], [9.53, 4.884, 19.195], [3.025, 10.145, 20.909], [4.191, 8.423, 19.2], [1.774, 10.138, 22.494], [1.774, 6.637, 22.488], [7.025, 6.638, 22.496], [4.219, 1.419, 19.108], [2.693, 3.094, 18.769], [4.44, 8.39, 21.39], [2.64, 10.248, 18.811], [3.068, 8.39, 22.86], [8.189, 10.013, 18.682], [8.208, 6.568, 18.701], [8.906, 1.38, 19.158], [7.021, 3.137, 22.493], [1.575, 9.927, 16.929], [8.247, 3.273, 18.824], [0.332, 4.984, 17.34], [0.625, 1.389, 22.92], [6.948, 4.942, 19.1], [3.068, 4.887, 22.859], [9.688, 1.388, 21.393], [8.139, 2.53, 15.648], [5.877, 8.392, 22.921], [5.55, 3.137, 21.102], [4.356, 6.64, 17.27], [6.745, 2.887, 17.506], [1.643, 1.418, 19.019], [5.082, 1.433, 17.101], [3.026, 6.64, 20.904], [5.551, 8.797, 15.43], [5.552, 6.64, 21.106], [4.435, 1.387, 21.393], [0.627, 4.891, 22.918], [9.636, 6.704, 17.26], [8.276, 10.138, 20.909], [7.023, 10.138, 22.493], [9.686, 4.888, 21.393], [8.318, 8.388, 22.866], [5.502, 4.822, 17.669], [0.627, 8.385, 22.919], [2.872, 6.682, 18.822], [0.282, 8.441, 17.527], [4.193, 3.312, 17.27], [1.684, 4.951, 18.946], [0.658, 5.063, 15.17], [2.984, 4.028, 14.383], [8.274, 6.638, 20.91], [0.302, 6.638, 21.099], [5.876, 4.888, 22.917], [6.273, 1.659, 15.365], [9.266, 3.495, 17.048], [4.439, 4.888, 21.388], [5.874, 1.388, 22.919], [3.021, 3.134, 20.905], [3.067, 1.39, 22.868], [4.213, 4.963, 19.265], [8.272, 3.142, 20.908], [1.621, 8.42, 19.065], [5.554, 10.139, 21.1], [7.148, 8.81, 13.791], [9.785, 1.673, 14.822], [5.142, 9.796, 13.061], [2.978, 5.926, 15.378], [1.489, 7.386, 14.403], [9.248, 9.695, 17.074], [5.33, 5.032, 15.309], [7.114, 5.941, 16.802], [4.738, 2.865, 14.151], [0.591, 6.138, 13.956], [6.436, 10.487, 17.773], [9.974, 0.34, 13.983], [1.422, 2.721, 15.06], [4.549, 9.412, 14.407], [1.521, 3.329, 17.058], [7.69, 4.175, 14.755], [2.82, 10.366, 15.985], [1.691, 6.695, 17.102]]}, "structure_after_r2SCAN": {"cell_angstrom": [10.5, 10.5, 28.0], "elements": "O O O Si O O Si Si O O O O O O Si O O Si Si O O O Si O O Si Si Si Si O O O Si Si O O O O O O O O O Si O Si O O O O O O Si Si Si O Si O Si O Si O O Si O Si Si O O O O O O O Hf O O O Hf O O O Hf O O O O Hf Hf Hf O Hf Hf Hf O Hf Hf O Hf O Hf Hf O O O Hf Hf O O O O O Hf O O O Hf O O O Hf Hf O Hf O Hf Hf O O O O O O O O O Hf O O O O O O O Y O O Y O O O O Y Be O Be Y Be O O Be O", "tags": "001010111011001110000110000011110101011110001100110011000111111100001100212122211211121222112121112111212212211112122212222121111112221122221212111111111111111111", "positions_angstrom": [[1.993, 1.491, 8.674], [4.124, 2.274, 7.277], [2.542, 8.605, 12.175], [9.264, 4.665, 5.753], [8.699, 8.536, 9.519], [5.684, 2.677, 5.246], [4.922, 9.605, 9.258], [3.376, 4.906, 10.539], [8.374, 0.477, 10.216], [8.797, 4.752, 7.307], [7.354, 8.828, 11.681], [0.66, 5.789, 9.574], [2.145, 7.383, 7.737], [10.11, 0.345, 8.429], [6.42, 5.068, 10.496], [1.288, 10.616, 13.501], [3.512, 3.782, 9.368], [0.971, 0.713, 7.666], [4.201, 2.12, 5.671], [4.209, 0.537, 5.309], [8.827, 8.846, 5.762], [4.391, 1.842, 12.273], [8.786, 10.07, 8.965], [0.707, 1.694, 6.384], [6.186, 9.282, 5.742], [2.077, 8.446, 6.504], [9.853, 7.606, 6.072], [4.667, 9.713, 6.13], [5.336, 0.653, 11.819], [3.147, 6.54, 10.439], [7.255, 4.064, 11.499], [6.573, 4.56, 8.963], [0.854, 7.152, 8.702], [8.798, 3.61, 11.099], [7.365, 2.613, 7.376], [4.925, 4.901, 11.161], [4.688, 10.034, 7.718], [3.534, 9.034, 9.806], [0.827, 6.553, 12.29], [1.111, 8.233, 9.907], [3.321, 9.267, 14.498], [10.065, 7.369, 7.698], [2.804, 2.816, 5.098], [7.881, 3.848, 8.294], [5.285, 0.347, 10.218], [8.38, 0.871, 11.76], [1.689, 9.894, 7.109], [1.978, 3.761, 7.375], [9.864, 4.671, 11.515], [7.143, 6.484, 10.563], [3.549, 8.567, 5.829], [7.71, 10.076, 7.765], [2.564, 8.086, 10.64], [0.734, 5.424, 11.193], [2.926, 2.761, 8.244], [8.186, 3.61, 5.079], [1.425, 3.113, 5.99], [6.054, 8.458, 9.357], [7.428, 5.819, 14.735], [9.126, 10.536, 12.95], [7.323, 8.08, 10.298], [9.19, 2.271, 11.869], [6.857, 1.238, 12.138], [1.946, 9.16, 13.579], [9.304, 6.249, 5.336], [7.235, 2.443, 5.754], [7.643, 9.903, 6.155], [7.726, 0.898, 5.463], [8.805, 3.345, 9.506], [2.051, 4.412, 11.354], [0.268, 4.088, 5.419], [0.856, 7.983, 5.521], [8.796, 5.051, 22.342], [9.944, 8.533, 18.688], [2.251, 3.298, 21.966], [3.8, 1.418, 15.239], [8.793, 1.552, 22.338], [0.78, 10.299, 20.581], [10.166, 8.548, 20.868], [4.41, 10.196, 16.779], [8.039, 7.0, 13.885], [0.778, 3.3, 20.579], [5.811, 8.724, 17.068], [7.448, 8.304, 18.117], [10.011, 5.048, 18.707], [3.503, 10.306, 20.383], [4.656, 8.531, 18.737], [2.252, 10.299, 21.969], [2.252, 6.798, 21.962], [7.503, 6.799, 21.97], [4.663, 1.6, 18.56], [3.165, 3.254, 18.234], [4.918, 8.551, 20.865], [3.023, 10.419, 18.337], [3.546, 8.551, 22.335], [8.67, 10.144, 18.096], [8.719, 6.72, 18.193], [9.367, 1.516, 18.582], [7.499, 3.298, 21.967], [1.936, 10.21, 16.492], [8.725, 3.435, 18.323], [0.837, 5.114, 16.797], [1.103, 1.55, 22.395], [7.426, 5.088, 18.628], [3.546, 5.048, 22.333], [10.166, 1.549, 20.867], [8.554, 2.771, 15.229], [6.355, 8.553, 22.395], [6.028, 3.298, 20.577], [4.836, 6.739, 16.808], [7.216, 3.016, 17.023], [2.084, 1.616, 18.568], [5.484, 1.583, 16.527], [3.505, 6.801, 20.379], [5.842, 8.728, 15.016], [6.03, 6.801, 20.58], [4.913, 1.548, 20.867], [1.105, 5.052, 22.392], [10.106, 6.804, 16.731], [8.754, 10.299, 20.384], [7.501, 10.299, 21.967], [10.164, 5.05, 20.868], [8.796, 8.549, 22.34], [5.981, 4.964, 17.233], [1.105, 8.546, 22.393], [3.316, 6.835, 18.3], [0.747, 8.553, 16.829], [4.68, 3.504, 16.719], [2.153, 5.096, 18.422], [1.227, 5.356, 14.708], [3.626, 4.131, 13.921], [8.753, 6.799, 20.384], [0.78, 6.798, 20.573], [6.354, 5.049, 22.392], [6.672, 1.95, 14.823], [9.695, 3.76, 16.549], [4.917, 5.049, 20.863], [6.352, 1.548, 22.393], [3.499, 3.295, 20.38], [3.545, 1.551, 22.343], [4.68, 5.084, 18.77], [8.75, 3.303, 20.383], [2.078, 8.547, 18.452], [6.032, 10.3, 20.574], [7.6, 9.03, 13.713], [10.258, 1.972, 14.472], [5.268, 9.86, 12.78], [3.523, 6.009, 14.88], [1.079, 8.052, 14.39], [9.62, 9.748, 16.42], [5.823, 5.42, 14.651], [7.568, 6.097, 16.352], [5.588, 3.357, 13.366], [0.792, 6.573, 13.819], [6.898, 10.605, 17.15], [10.372, 0.668, 13.69], [2.141, 2.657, 14.519], [4.787, 9.323, 14.062], [2.009, 3.459, 16.494], [8.085, 4.374, 14.257], [3.246, 10.46, 15.65], [2.227, 6.822, 16.552]]}, "run_times": ["melt and quench of 2 cells with the learned potential PET-MAD, 64 runs (162 atoms): 2,547 to 5,842 s each on 4 vCPUs (AMD EPYC, Intel Xeon).", "r²SCAN relaxation, 128 runs (162 atoms): 96 to 943 s each on 16 vCPUs (AMD EPYC, Intel Xeon).", "HSE06 single point, 4 runs (162 atoms): 410 to 901 s each on 16 vCPUs (AMD EPYC, Intel Xeon)."]}